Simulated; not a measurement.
{"formula": "LiH3F4", "space_group": "R-3c", "property": "band gap", "method": {"name": "HSE06, without phonons or spin–orbit coupling, but for the values that name the coupling", "program": "dft"}, "caution": "The crystal's structure or ground state is in some doubt; see the notes after the results.", "values": {"band_gap_eV": 10.34, "gap_type": "direct", "valence_top_at": "Γ", "conduction_bottom_at": "Γ", "least_direct_gap_eV": 10.34, "band_gap_with_spin_orbit_eV": 10.34}, "structure": {"cell": {"a": 5.657, "c": 14.068}, "sites": [["Li", "6b", 0, 0, 0], ["H", "18e", 0.2362, 0, 0.25], ["F", "6a", 0, 0, 0.25], ["F", "18e", 0.4138, 0, 0.25]], "relaxed_in": "r²SCAN", "starting_structure": "a guess, made by putting other elements into another crystal's structure, and relaxing or resizing it with learned potentials"}, "ground_state": {"method": "r²SCAN", "program": "dft", "energy_above_hull_meV_per_atom": 7, "band_gap_eV": 8.8, "magnetic_order": "none"}, "notes_on_the_results": {"notes": ["Spin–orbit coupling doesn't change the gap in r²SCAN on this structure, and so is taken not to change HSE06's.", "The remaining notes are on the crystal's structure and ground state.", "The crystal's relaxation moved far from the starting structure."], "on_the_method": {"known_error": "In our tests on 19 halides to which it gave over 6 eV, HSE06 was 2 eV narrower than the measured gap on average."}}, "run_times": {"this_property": ["HSE06 single point with band energies (16 atoms, 50 k-points, bands at 2 k-points): 13 s on 16 vCPUs (Intel Xeon).", "r²SCAN+SOC single point with band energies (16 atoms, 4×4×4 k-mesh, with a search for the band edges over many further k-points): 6 s on 16 vCPUs (Intel Xeon).", "Together these used 5.1 vCPU-minutes.", "Of these, the runs added for a study of the band edges with spin–orbit coupling (methods run: r²SCAN+SOC) used 96 vCPU-seconds.", "A calculation may also rest on runs that weren't added for it."]}}